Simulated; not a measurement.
{"formula": "Rb2TlS2", "space_group": "Cmc2_1", "property": "relaxed structure and formation energy", "method": {"name": "r²SCAN+rVV10", "program": "our DFT code"}, "notes": ["A learned potential took the relaxation's first steps, and DFT finished it. No distortion of lower symmetry was looked for, except any that an order of spins or orbitals brings, so the crystal may be unstable against one.", "The values with spin–orbit coupling rest on a further run, with no atom moved. All the others leave it out. In our tests on six compounds, our DFT code and VASP differed by 0.01 eV per atom on average in the coupling's effect on the formation energy.", "The hull is built from a list of measured and predicted phases of these elements, in the same method. Most of those were relaxed by a learned potential and then loosely by DFT, which in a few left the potential's cell as it was.", "Without spin–orbit coupling, which lowers free atoms of Tl, Pb, Bi and Po, the cohesive energy is too high.", "The states at the Fermi level are averaged over about 0.1 eV.", "A label such as Rb1 counts that element's sites, in the structure's order.", "The formation energy is relative to bcc Rb, hcp Tl and orthorhombic S₈.", "Our list of phases has no other structure of this formula, so none was compared."], "structure": {"cell": {"a": 5.024, "b": 17.187, "c": 7.588}, "sites": [["Rb", "4a", 0, 0.0307, 0], ["Rb", "4a", 0, 0.1995, 0.2749], ["Tl", "4a", 0, 0.4028, 0.1429], ["S", "4a", 0, 0.1571, 0.6936], ["S", "4a", 0, 0.4451, 0.7872]], "relaxed_in": "r²SCAN+rVV10", "before_relaxation": {"source": "a calculated one from the Alexandria database", "space_group": "Cmc2_1", "cell": {"a": 5.036, "b": 17.432, "c": 8.044}, "sites": [["Rb", "4a", 0, 0.0361, 0], ["Rb", "4a", 0, 0.2012, 0.3018], ["Tl", "4a", 0, 0.4054, 0.1407], ["S", "4a", 0, 0.1564, 0.6934], ["S", "4a", 0, 0.4466, 0.7952]]}}, "values": {"formation_energy_eV_per_atom": -0.937, "energy_above_hull_meV_per_atom": 74, "cohesive_energy_eV_per_atom": 2.97, "band_gap_eV": 0.0, "states_at_fermi_level_per_eV_per_atom": 0.15, "unenhanced_sommerfeld_coefficient_mJ_per_K2_per_mol_of_atoms": 0.35, "density_g_per_cm3": 4.45, "volume_Å3_per_atom": 32.76, "magnetic_order": "none", "formation_energy_with_spin_orbit_eV_per_atom": -0.925, "band_gap_with_spin_orbit_eV": 0.0, "states_at_fermi_level_with_spin_orbit_per_eV_per_atom": 0.15, "dimensions_of_bonding": 3, "is_polar": true, "nearest_neighbours_Å": {"Tl–S": 2.74, "Rb–S": 3.18}, "neighbours": {"Rb1": "6 S at 3.18 to 3.55 Å and 2 Tl at 3.51 Å [RbS₆ octahedron, uneven bonds, angles 78 to 113°]", "Rb2": "5 S (1 at 3.26, 2 at 3.53 and 2 at 3.57 Å) and 1 Rb at 3.57 Å", "Tl": "4 S (2 at 2.74, 1 at 2.80 and 1 at 2.83 Å) and 2 Rb at 3.51 Å [TlS₄, with angles of 98, 103, 107 and 133°]", "S1": "2 Tl at 2.74 Å (133° apart) and 5 Rb at 3.18 to 3.57 Å", "S2": "2 Tl at 2.80 and 2.83 Å (128° apart) and 6 Rb (2 at 3.33, 2 at 3.35 and 2 at 3.53 Å)"}, "lowest_mixture_of_other_formulas": [{"formula": "Rb3TlS3", "space_group": "C2/m", "share_of_atoms": 0.7, "formation_energy_eV_per_atom": -1.065, "structure_is_by_analogy": true}, {"formula": "RbTlS", "space_group": "Pnma", "share_of_atoms": 0.3, "formation_energy_eV_per_atom": -0.885, "structure_is_from": "OQMD"}], "energy_above_that_mixture_meV_per_atom": 74}, "notes_on_the_results": {"notes": ["Through its 4 S, Tl shares corners with 4 Tl (Tl–S–Tl 128 to 133°). That count leaves out Rb.", "No moments survive from a start with parallel spins.", "Its electrons could fill whole bands, but these overlap the next by at least 1.95 eV."], "on_the_method": {"known_error": "On compounds with a large volume per atom in our tests, it missed measured formation enthalpies by 0.06 eV per atom and volumes by 1.7% on average. Its competing phases and elements may have used any of our builds. Put on one zero, their energies agreed within 0.13 meV per atom in nine of ten, but about one magnetic run in fifty ended in another state."}}, "run_times": {"relaxation_and_ground_state": ["The learned potential PET-MAD, first guess at the structure, which DFT may not use (10 atoms): 8 s on 4 vCPUs (AMD EPYC).", "Our DFT code, r²SCAN+rVV10 single point, 2 runs (10 atoms): 15 s (135 k-points, light settings) and 25 s (36 k-points, spin-polarised) on 4 vCPUs (Intel Xeon).", "Our DFT code, r²SCAN+rVV10 single point, 2 runs (10 atoms): 12 s (135 k-points, spin-polarised, light settings) and 16 s (320 k-points) on 16 vCPUs.", "Our DFT code, r²SCAN+rVV10 relaxation (10 atoms, 144 k-points, 6 steps): 22 s on 16 vCPUs (Intel Xeon).", "Our DFT code, r²SCAN+rVV10 single point with band energies (10 atoms, 160 k-points, bands at 134 k-points): 34 s on 16 vCPUs (Intel Xeon).", "Our DFT code, r²SCAN+rVV10 single point with density of states (10 atoms, 72 k-points, 576-point k-mesh for the density of states): 15 s on 16 vCPUs (Intel Xeon).", "Our DFT code, r²SCAN+rVV10+SOC single point with density of states (10 atoms, 72 k-points, 576-point k-mesh for the density of states): 36 s on 16 vCPUs (Intel Xeon).", "Together these used 39 vCPU-minutes."]}}